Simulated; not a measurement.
{"formula": "TbFeC2", "space_group": "Amm2", "property": "phonon-limited electrical resistivity", "method": {"name": "An attempt at harmonic phonons and their coupling to each spin's electrons by linear response in PBEsol, without spin–orbit coupling", "program": "our DFT code", "known_error": "It leaves out magnons and disorder of the spins, and in our tests it gave 0.24 to 0.79 times the measured resistivities of seven magnets that are ordered at 300 K, and Fe's current a polarisation of 21%, against 77% measured in a film (arXiv:2412.20531), but no crystal in those tests has 4f moments."}, "notes": ["It's in PBEsol since we don't run r²SCAN's linear response on magnets.", "The remaining notes are on the crystal's structure and ground state.", "Tb is calculated as trivalent, with its 4f electrons held in the core, so their moment and levels are left out. Its PAW file is pslibrary's, regenerated with an added f projector that was set by agreement with VASP.", "r²SCAN puts the magnetic metals Cr, Fe and Co too low in energy beside many of their compounds, so one that has been made can seem unstable, most of all where that element is among its competing phases.", "r²SCAN can give a metal moments that are too large, or that the real one lacks, and can choose the wrong order."], "caution": "The crystal's structure or ground state is in some doubt; see the notes after the results.", "structure": {"cell": {"a": 3.759, "b": 4.521, "c": 5.895}, "sites": [["Tb", "2a", 0, 0, 0], ["Fe", "2b", 0.5, 0, 0.4066], ["C", "4e", 0.5, 0.1561, 0.7166]], "relaxed_in": "r²SCAN", "starting_structure": "a calculated one from the Materials Project"}, "values": {"resistivity_300K_microohm_cm": null}, "ground_state": {"method": "r²SCAN", "program": "our DFT code", "energy_above_hull_meV_per_atom": 15, "magnetic_order_without_4f_moments": "antiferromagnetic"}, "notes_on_the_results": {"notes": ["No value is given. PBEsol loses its moments, so the response would be of another state than the ground state's. Either state may be the real one.", "The remaining notes are on the crystal's structure and ground state.", "In its magnetic order, a distortion shifts atoms by up to 0.03 Å, which is averaged out in the structure that is given."]}, "run_times": {"this_property": ["Our DFT code, PBEsol single point, 2 runs (16 atoms): 14 s (48 k-points, spin-polarised) and 63 s (504 k-points) on 4 vCPUs.", "Our DFT code, PBEsol single point (16 atoms, 504 k-points, spin-polarised): 29 s on 16 vCPUs (AMD EPYC).", "Our DFT code, PBEsol relaxation (16 atoms, 200 k-points, spin-polarised, 8 steps): 1.9 min on 16 vCPUs (AMD EPYC).", "Together these used 44 vCPU-minutes."]}}